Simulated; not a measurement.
{"formula": "Ba2MgSi2O7", "space_group": "P-42_1m", "property": "point defect", "of": {"defect": "O vacancy", "site": ["O", "4e", 0.3593, 0.8593, 0.7487]}, "method": {"name": "DD-RSH-CAM supercell at one k-point, with the atoms held where r²SCAN left them after a search in PBEsol, and corrected for its size", "program": "VASP 6.6.1, with our DFT code for the band gap and the permittivities, and pydefect 0.10.1 for the correction", "known_error": "Seven anion vacancies' levels were 0.2 eV from measured ones on average."}, "notes": ["The remaining notes are on the crystal's structure and ground state.", "The gap in r²SCAN is typically 20 to 30% too narrow, by our tests."], "caution": "Some of these results are doubtful; see the notes after them.", "structure": {"cell": {"a": 8.214, "c": 5.424}, "sites": [["Ba", "4e", 0.1648, 0.6648, 0.4899], ["Mg", "2a", 0, 0, 0], ["Si", "4e", 0.3629, 0.8629, 0.0448], ["O", "2c", 0, 0.5, 0.8616], ["O", "4e", 0.3593, 0.8593, 0.7487], ["O", "8f", 0.0778, 0.1944, 0.8226]], "relaxed_in": "r²SCAN", "starting_structure": "a calculated one from the Materials Project"}, "values": {"host_band_gap_eV": 8.54, "stable_charges": [2, 1, 0], "further_charges_may_be_stable": true, "transition_levels": [{"charges": "+2/+1", "above_valence_band_eV": null, "below_conduction_band_eV": null}, {"charges": "+1/0", "above_valence_band_eV": 4.81, "below_conduction_band_eV": 3.73}]}, "ground_state": {"method": "r²SCAN", "program": "our DFT code", "energy_above_hull_meV_per_atom": 0, "magnetic_order": "none"}, "notes_on_the_results": {"notes": ["Charges from +2 to 0 were calculated, in a supercell of 48 atoms whose images lie 9.8 Å apart. There, at one mean-value k-point, away from Γ, VASP relaxed about 13 defect structures with PBEsol, and then, with r²SCAN, the best at each charge that the defect held. A relaxation stops, often at its first step in the second functional, once it is predicted to gain under 4 meV more in the first or 8 meV in the second, and that gain is counted. One that runs out of steps may have up to 50 meV left. The size correction (after Kumagai and Oba) uses a static permittivity of 7.4 to 8.0 by axis. Of the two sites on which it settled, it is on the one that is lowest at a charge of +2, by 0.63 eV in PBEsol. Its other charges were started only there, and on another site its levels may differ.", "VASP then ran DD-RSH-CAM on three of the defect's structures and on the perfect cell, with the atoms held. Those are the states that were stable in r²SCAN or might become so, and the hybrid hasn't tested any other charge. The valence-band top is the perfect cell's highest level, moved by r²SCAN's step from its k-point to the true top, and the gap of 8.5 eV is DD-RSH-CAM's by our DFT code. DD-RSH-CAM's share of exact exchange falls from 100% at short range to 36% at long range, which is the inverse of the crystal's electronic permittivity, and is half way between at 0.3 Å.", "As the Fermi level rises through the gap, the defect's charge goes from +2 to +1, then 0. (+1/0) lies 4.81 eV above the valence-band top and 3.73 eV below the conduction-band bottom. No negative state was found to be stable in the gap.", "At a charge of +2, one O atom nearby moves 3.0 Å, into the empty site (so that the vacancy is then on that atom's site), and then has 1 Si at 1.57 Å. At a charge of +1, with one unpaired electron and 78% of the atoms' spin on one Si and two O, its nearest Si (at first 1.61 Å away) moves about 0.1 Å outwards. At a charge of 0, its nearest Si (at first 1.61 Å away) moves about 0.1 Å inwards.", "At a charge of +1, DD-RSH-CAM leaves a force of 0.9 eV/Å, net of any in the perfect cell, on an atom, so that state might gain up to some tenths of an eV by relaxing.", "Where this defect's charge is +2, an atom has left its site, or a carrier lies some way off, so the defect has no clear centre. The size correction's point charge is then put at whichever of several places, among the defect's parts, makes the correction largest. One point charge describes so extended a defect only roughly, so that energy and its levels are less sure.", "It didn't settle on every site, so a lower one may have been missed. No run was made at a negative charge, since the search stops where PBEsol shows no level of the defect's own for more electrons, so such a state isn't ruled out.", "At a charge of +2 the vacancy has moved from the site that is named to a neighbouring one, which may be of another kind. Only the nearest neighbours are listed, so longer bonds may be left out.", "The charge +1 is stable by only 0.03 eV, which is within this method's error, so it may not be stable at all. In our tests on nine oxides of Zn, Cd or main-group metals, DD-RSH-CAM's gap was always wider than the measured one, by 0.7 eV on average. So this gap may be too wide, and levels may lie nearer one edge or both than is given.", "At +2 the search also started with the cation that has lost its O bonded to another anion nearby. The sites were compared without such starts, which only the reported one had. Where that left a charge with several likely forms, r²SCAN relaxed each, and chose among them. A lower form that none of the starts leads to isn't ruled out.", "At some charges this defect may have a lower structure than the one that is described here, on this site or another. So the values that this is likeliest to change aren't given, and the others are for the structures that were found."]}, "run_times": {"this_property": ["Our DFT code, r²SCAN DFPT permittivity and Born charges with their ground state (24 atoms, 24 k-points, further k-points of its own for the field's response): 16 s on 16 vCPUs (AMD EPYC).", "Our DFT code, RPA@r²SCAN dielectric matrix at one q-point with its ground state (24 atoms, 2 k-points, 1,527 empty bands, 150 eV screening cutoff): 47 s on 16 vCPUs (AMD EPYC).", "Our DFT code, DD-RSH-CAM single point (24 atoms, 16 k-points): 65 s on 16 vCPUs (AMD EPYC).", "Our DFT code, DD-RSH-CAM's screened stand-in single point with band energies (24 atoms, 16 k-points, bands at 1 k-point): 82 s on 16 vCPUs (AMD EPYC).", "Our DFT code, r²SCAN single point (24 atoms, 24 k-points): 11 s on 4 vCPUs (AMD EPYC).", "Our DFT code, HSE06 single point with band energies (24 atoms, 16 k-points, bands at 1 k-point): 58 s on 16 vCPUs (AMD EPYC).", "Our DFT code, r²SCAN single point with band energies (24 atoms, 54 k-points, bands at 4 k-points): 17 s on 4 vCPUs (AMD EPYC).", "Our DFT code, r²SCAN DFPT Γ-point phonons, permittivity and Born charges with their ground state (24 atoms, 24 k-points, further k-points of its own for the field's response): 50 s on 16 vCPUs (AMD EPYC).", "pydefect, finite-size charge corrections, 16 runs: 2 to 5 s each on 4 vCPUs, summing to 40 s.", "Its runs, timed or not, include those on the perfect crystal, and the semilocal search for the defect's structures."]}}